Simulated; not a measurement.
{"formula": "CsSc(SO4)2", "space_group": "P-3m1", "property": "spin–orbit splittings at the band edges", "method": {"name": "r²SCAN with spin–orbit coupling", "program": "dft", "known_error": "In our tests on 11 semiconductors with no atom heavier than tellurium, r²SCAN's split-off energies were typically 5% under the measured ones (in Carrier and Wei, arXiv:cond-mat/0403409), while its gaps are usually too narrow, and its spin splittings have had only one test against measurement (Sakano et al., arXiv:1205.3005)."}, "notes": ["The bands, and so the gap, were made self-consistent with spin–orbit coupling, with no atom moved.", "The crystal has an inversion, which with time reversal keeps every level twofold, so no band's spins are split.", "The remaining notes are on the crystal's structure and ground state.", "The gap in r²SCAN is typically 20 to 30% too narrow, by our tests."], "structure": {"cell": {"a": 5.288, "c": 8.489}, "sites": [["Cs", "1a", 0, 0, 0], ["Sc", "1b", 0, 0, 0.5], ["S", "2d", "1/3", "2/3", 0.2934], ["O", "2d", "1/3", "2/3", 0.1228], ["O", "6i", 0.1816, 0.8184, 0.3542]], "relaxed_in": "r²SCAN", "starting_structure": "a calculated one from the Materials Project"}, "values": {"r²SCAN_gap_without_the_coupling_eV": 4.78, "r²SCAN_gap_with_the_coupling_eV": 4.77, "valence_top_at": "A", "conduction_bottom_at": "Γ", "valence_spin_splitting_meV": 0, "valence_spin_splitting_coefficient_α_eV_Å": 0, "conduction_spin_splitting_meV": 0, "conduction_spin_splitting_coefficient_α_eV_Å": 0}, "ground_state": {"method": "r²SCAN", "program": "dft", "energy_above_hull_meV_per_atom": 8, "magnetic_order": "none"}, "notes_on_the_results": {"notes": ["Without the coupling, neither edge is a threefold level that lies clear of the other bands, so no split-off energy is given.", "The remaining notes are on the crystal's structure and ground state.", "The crystal's relaxation began in space group P321 with 12 atoms in the primitive cell, and ended within 0.03 Å of the higher symmetry of space group P-3m1.", "The crystal lies 8 meV per atom above another structure of this formula, one from OQMD in space group P-3."]}, "run_times": {"this_property": ["r²SCAN+SOC single point with band energies (12 atoms, 75 k-points, with a search for the band edges over many further k-points): 9 s on 16 vCPUs (AMD EPYC)."]}}